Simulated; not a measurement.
{"formula": "PbLa2Cl8", "space_group": "C2/m", "property": "refractive index and optical absorption", "method": {"name": "r²SCAN+rVV10 by independent particles, moved to HSE06's gap, without excitons, local fields, phonons or spin–orbit coupling", "program": "dft", "known_error": "In our tests on 54 crystals with direct gaps over 1.2 eV, it missed the refractive index measured below the gap by 3% on average, while Abbe numbers were about a quarter too high, and absorption near the edge was often only half the measured."}, "notes": ["If p, d or f levels of Pb form a band edge, spin–orbit coupling mixes them, which can brighten a weak or forbidden transition, though not one that parity forbids, and can shrink the spread between polarisations. r²SCAN+rVV10 misplaces the f levels of La, so the transitions from or to them are unreliable.", "The onsets share the error of HSE06's gap. In our tests on ten halides of Tl or Pb, HSE06 without spin–orbit coupling missed the measured gap by 0.3 eV on average, either way.", "In our tests on five halides of Tl or Pb, HSE06's gap with the coupling was 0.4 to 1.0 eV narrower than the measured one.", "Coordinates of k are in the reciprocal axes of the conventional cell.", "The remaining notes are on the crystal's structure and ground state.", "Without spin–orbit coupling, the gap in r²SCAN+rVV10 of a halide of Tl or Pb is typically about 10% too narrow.", "With spin–orbit coupling a gap in r²SCAN+rVV10 is usually too narrow, so it needn't be nearer the real one than the gap without."], "caution": "Some of these results are doubtful; see the notes after them.", "values": {"refractive_index_at_long_wavelengths": 2.02, "electronic_permittivity": 4.07, "refractive_index_at_589_nm": 2.07, "refractive_index_at_589_nm_by_polarisation": {"at 32° from a": 2.02, "at 14° from c": 2.09, "along b": 2.1}, "birefringence_at_long_wavelengths": 0.073, "birefringence_at_589_nm": 0.078, "abbe_number": 28, "onset_of_direct_absorption_at_1_per_μm_eV": 4.9, "onset_above_band_gap_eV": 0.34, "onset_of_direct_absorption_at_10_per_μm_eV": 5.13, "direct_absorption_at_589_nm_per_μm": 0, "efficiency_of_an_ideal_solar_cell_0.5_μm_thick_by_direct_absorption_percent": 0.0}, "structure": {"cell": {"a": 18.192, "b": 4.569, "c": 7.012, "beta": 72.02}, "sites": [["Pb", "2a", 0, 0, 0], ["La", "4i", 0.3196, 0, 0.6899], ["Cl", "4i", 0.0968, 0, 0.5404], ["Cl", "4i", 0.176, 0, 0.0339], ["Cl", "4i", 0.29, 0, 0.3164], ["Cl", "4i", 0.4625, 0, 0.7892]], "relaxed_in": "r²SCAN+rVV10", "starting_structure": "a calculated one from the Alexandria database"}, "ground_state": {"method": "r²SCAN+rVV10", "program": "dft", "energy_above_hull_meV_per_atom": 39, "magnetic_order": "none"}, "notes_on_the_results": {"notes": ["Every transition is moved up by 0.87 eV, which makes the least direct gap 4.81 eV, as in HSE06. The band gap in HSE06 is 4.56 eV, and without phonons nothing is absorbed between the two.", "The transition across r²SCAN+rVV10's least direct gap, at the zone-boundary point k = (0.5, 0.5, 0), is weak: its Kane energy 2|p|²/m is 0.06 eV, as a mean over polarisations. The first transition at that point whose mean Kane energy is 1 eV or more lies 0.98 eV higher.", "Some polarisation reaches 1 per μm at 4.83 eV, and at 4.99 eV all of them do, a spread of 0.17 eV. The first polarisation lies at 34° from a and the last along b, 90° apart.", "Up to 12 eV, the mean ε₂, smoothed by 0.1 eV, has peaks of 5.2 at 6.5 eV and 6.4 at 7.8 eV.", "Spin–orbit coupling, which is left out, narrows the least direct gap by 0.64 eV, and may move the onsets by as much.", "The remaining notes are on the crystal's structure and ground state.", "The crystal's relaxation moved far from the starting structure.", "The crystal's strongest bonds, judged by their lengths, formed layers before its relaxation, and now form a three-dimensional network."]}, "run_times": {"this_property": ["HSE06 single point with band energies (11 atoms, 30 k-points, bands at 5 k-points): 27 s on 16 vCPUs (Intel Xeon).", "r²SCAN+rVV10 single point with independent-particle optics (11 atoms, 64 k-points, 32-point k-mesh for the optics, 121 bands, k·p interpolation between the k-points): 1.8 min on 4 vCPUs (Intel Xeon).", "r²SCAN+rVV10 single point with independent-particle optics (11 atoms, 64 k-points, 1 k-point for the optics, 50 empty bands): 28 s on 4 vCPUs (Intel Xeon).", "Together these used 16 vCPU-minutes."]}}